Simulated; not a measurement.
{"formula": "Ca7Ga3N2", "space_group": "Cmmm", "property": "magnetic ground state among collinear orders", "method": {"name": "r²SCAN", "program": "dft", "known_error": "On metals with no moment on V to Ni or in an f shell in our tests, it told rightly whether a magnet has a net moment or is an antiferromagnet in 4 of 7, gave moments to 7 of 18 that have no magnetic order, and made weak magnets' moments several times too large. Its competing phases and elements may have used any of our builds. Put on one zero, their energies agreed within 0.13 meV per atom in nine of ten, but about one magnetic run in fifty ended in another state."}, "structure": {"cell": {"a": 4.761, "b": 24.088, "c": 4.824}, "sites": [["Ca", "2a", 0, 0, 0], ["Ca", "4i", 0, 0.1993, 0], ["Ca", "4i", 0, 0.3988, 0], ["Ca", "4j", 0, 0.1002, 0.5], ["Ga", "2c", 0.5, 0, 0.5], ["Ga", "4j", 0, 0.2843, 0.5], ["N", "4i", 0, 0.1036, 0]], "relaxed_in": "r²SCAN", "starting_structure": "a calculated one, made by putting other elements into a structure from the Materials Project or the Crystallography Open Database and relaxing it with the learned potential PET-OMat"}, "values": {"magnetic_order": "none", "kind_of_order_is_decided_in_this_method": true, "net_moment_μB_per_formula_unit": 0.0}, "ground_state": {"method": "r²SCAN", "program": "dft", "energy_above_hull_meV_per_atom": 19}, "notes_on_the_results": {"notes": ["No lower state came from starting with parallel or opposed spins. The first, coarse run had moments, which died in the relaxation."]}}